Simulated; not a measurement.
{"formula": "BaLa2NbN4", "space_group": "Cmcm", "property": "band gap", "method": {"name": "HSE06, without phonons or spin–orbit coupling", "program": "dft", "known_error": "In our tests HSE06 closed several narrow gaps, of up to 0.3 eV, and an optical one of 0.75 eV. A zero can also be false where the real crystal has a lower symmetry."}, "notes": ["The calculation keeps the crystal's symmetry, so it could miss a gap that needs orbitals or charges to order, or atoms to pair."], "values": {"band_gap_eV": 0.0}, "structure": {"cell": {"a": 3.621, "b": 12.99, "c": 12.758}, "sites": [["Ba", "4c", 0, 0.0906, 0.25], ["La", "8f", 0, 0.371, 0.0346], ["Nb", "4c", 0, 0.8254, 0.25], ["N", "4a", 0, 0, 0], ["N", "4c", 0, 0.4035, 0.25], ["N", "8f", 0, 0.2593, 0.6286]], "relaxed_in": "r²SCAN", "starting_structure": "a calculated one from the Alexandria database"}, "ground_state": {"method": "r²SCAN", "program": "dft", "energy_above_hull_meV_per_atom": 90, "band_gap_eV": 0.0, "magnetic_order": "none"}, "run_times": {"this_property": ["HSE06 single point with band energies (16 atoms, 96 k-points, bands at 4 k-points): 29 s on 32 vCPUs (AMD EPYC).", "HSE06 single point (16 atoms, 96 k-points): 28 s on 32 vCPUs (AMD EPYC).", "Together these used 30 vCPU-minutes."]}}